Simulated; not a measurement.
{"formula": "ZrCu8In3", "space_group": "R3m", "property": "relaxed structure and formation energy", "method": {"name": "r²SCAN", "program": "dft", "known_error": "On alloys and other crystals with few anions or none in our tests, it missed measured formation enthalpies by 0.05 eV per atom and volumes by 1.5% on average. Its competing phases and elements may have used any of our builds. Put on one zero, their energies agreed within 0.13 meV per atom in nine of ten, but about one magnetic run in fifty ended in another state."}, "notes": ["A learned potential took the relaxation's first steps, and DFT finished it. No distortion of lower symmetry was looked for, except any that an order of spins or orbitals brings, so the crystal may be unstable against one.", "The hull is built from a list of measured and predicted phases of these elements, in the same method. Most of those were relaxed by a learned potential and then loosely by DFT, which in a few left the potential's cell as it was.", "In our tests the cohesive energies of 22 transition metals missed by 0.4 eV per atom on average, and a compound carries its elements' errors in proportion.", "The states at the Fermi level are averaged over about 0.1 eV.", "A label such as Cu1 counts that element's sites, in the structure's order.", "The formation energy is relative to ω-Zr (lower in r²SCAN than its usual form), fcc Cu and tetragonal In.", "Our list of phases has no other structure of this formula, so none was compared."], "structure": {"cell": {"a": 4.979, "c": 24.494}, "sites": [["Zr", "3a", 0, 0, 0], ["Cu", "3a", 0, 0, 0.1877], ["Cu", "3a", 0, 0, 0.6875], ["Cu", "9b", 0.1666, 0.8334, 0.271], ["Cu", "9b", 0.1668, 0.8332, 0.7709], ["In", "3a", 0, 0, 0.3754], ["In", "3a", 0, 0, 0.4996], ["In", "3a", 0, 0, 0.8757]], "relaxed_in": "r²SCAN", "before_relaxation": {"source": "a calculated one from the Alexandria database", "space_group": "R3m", "cell": {"a": 5.031, "c": 24.91}, "sites": [["Zr", "3a", 0, 0, 0], ["Cu", "3a", 0, 0, 0.1872], ["Cu", "3a", 0, 0, 0.6869], ["Cu", "9b", 0.1666, 0.8334, 0.2707], ["Cu", "9b", 0.167, 0.833, 0.7703], ["In", "3a", 0, 0, 0.3743], ["In", "3a", 0, 0, 0.4984], ["In", "3a", 0, 0, 0.8761]]}}, "values": {"formation_energy_eV_per_atom": -0.121, "energy_above_hull_meV_per_atom": 0, "cohesive_energy_eV_per_atom": 3.79, "band_gap_eV": 0.0, "states_at_fermi_level_per_eV_per_atom": 0.27, "unenhanced_sommerfeld_coefficient_mJ_per_K2_per_mol_of_atoms": 0.63, "density_g_per_cm3": 8.94, "volume_Å3_per_atom": 14.61, "magnetic_order": "none", "dimensions_of_bonding": 3, "is_polar": true, "nearest_neighbours_Å": {"Cu–Cu": 2.49, "Cu–In": 2.92, "Zr–Cu": 2.92}, "neighbours": {"Zr": "12 Cu (9 at 2.92 and 3 at 2.93 Å) and 4 In (1 at 3.04 and 3 at 3.05 Å)", "Cu1": "6 Cu at 2.50 Å and 6 In at 2.92 Å [icosahedron]", "Cu2": "6 Cu (3 at 2.49 and 3 at 2.50 Å), 3 Zr at 2.92 Å and 3 In at 2.92 Å [icosahedron]", "Cu3": "6 Cu (5 at 2.49 and 1 at 2.50 Å), 4 In (2 at 2.92, 1 at 2.93 and 1 at 2.94 Å) and 2 Zr at 2.92 Å [icosahedron]", "Cu4": "6 Cu (4 at 2.49 and 2 at 2.50 Å), 5 In (4 at 2.92 and 1 at 2.94 Å) and 1 Zr at 2.93 Å [icosahedron]", "In1": "12 Cu (9 at 2.92 and 3 at 2.93 Å), 1 In at 3.04 Å and 3 Zr at 3.05 Å", "In2": "12 Cu (9 at 2.92 and 3 at 2.94 Å) and 4 In (1 at 3.04 and 3 at 3.06 Å)", "In3": "12 Cu (9 at 2.92 and 3 at 2.94 Å), 1 Zr at 3.04 Å and 3 In at 3.06 Å"}, "lowest_mixture_of_other_formulas": [{"formula": "Cu", "share_of_atoms": 0.528}, {"formula": "Zr2CuIn5", "space_group": "P4_2/mnm", "share_of_atoms": 0.333, "formation_energy_eV_per_atom": -0.335, "structure_is_by_analogy": true}, {"formula": "Cu7In3", "space_group": "P-1", "share_of_atoms": 0.139, "formation_energy_eV_per_atom": -0.038, "structure_is_from": "the Materials Project"}], "energy_above_that_mixture_meV_per_atom": -4}, "notes_on_the_results": {"notes": ["The relaxed crystal is itself among the listed phases, one from Alexandria.", "No lower state came from starting with parallel or opposed spins."]}, "run_times": {"relaxation_and_ground_state": ["The learned potential PET-MAD, first guess at the structure, which DFT may not use (12 atoms): 11 s on 4 vCPUs (AMD EPYC).", "r²SCAN single point, 7 runs (12 atoms): from 12 s (64 k-points, spin-polarised) to 30 s (500 k-points) on 4 vCPUs (AMD EPYC), summing to 2.3 min.", "r²SCAN single point, 3 runs (24 atoms, spin-polarised, light settings): from 20 s (98 k-points) to 47 s (128 k-points) on 16 vCPUs (AMD EPYC), summing to 1.8 min.", "r²SCAN relaxation (12 atoms, 256 k-points, 5 steps): 11 s on 16 vCPUs (AMD EPYC).", "r²SCAN single point with band energies (12 atoms, 256 k-points, bands at 150 k-points): 16 s on 16 vCPUs (AMD EPYC).", "Together these used 45 vCPU-minutes."]}}